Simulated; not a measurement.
{"formula": "CsSrHgI5", "space_group": "C2/c", "property": "electric field gradients and quadrupole couplings", "method": {"name": "r²SCAN+rVV10", "program": "dft", "known_error": "These runs use's own PAW data, which differ from the ground state's."}, "notes": ["The gradients are for atoms at rest. Vzz is the tensor's principal value of largest size. A coupling is the size of eQVzz/h, for the isotope's tabulated quadrupole moment Q (Stone, IAEA, INDC(NDS)-0833, 2021). A site's number counts its element's sites in the structure's order.", "Spin–orbit coupling is left out, which can move the gradients at and beside Hg and I. In our tests it moved some heavy elements' by next to nothing, and Bi's in Bi₂Se₃ by over half.", "We haven't compared a gradient at Hg with measurement, so the known error doesn't cover it.", "The remaining notes are on the crystal's structure and ground state.", "The gap of a halide in r²SCAN+rVV10 is typically 25 to 35% too narrow, by our tests.", "With spin–orbit coupling a gap in r²SCAN+rVV10 is usually too narrow, so it needn't be nearer the real one than the gap without."], "caution": "Some of these results are doubtful; see the notes after them.", "values": {"sites": {"Cs": {"Vzz_1e21_V_per_m2": 5.28, "asymmetry": 0.13, "isotope": "133Cs", "quadrupole_coupling_size_MHz": 0.438, "highest_NQR_line_MHz": 0.094}, "Sr": {"Vzz_1e21_V_per_m2": -4.96, "asymmetry": 0.18, "isotope": "87Sr", "quadrupole_coupling_size_MHz": 36.5, "highest_NQR_line_MHz": 6.07}, "Hg": {"Vzz_1e21_V_per_m2": -9.06, "asymmetry": 0.24, "Vzz_axis": "at 39° to its shortest bond (to I)", "isotope": "201Hg", "quadrupole_coupling_size_MHz": 84.8, "highest_NQR_line_MHz": 42.8}, "I1": {"Vzz_1e21_V_per_m2": 6.79, "asymmetry": 0.85, "isotope": "127I", "quadrupole_coupling_size_MHz": 113, "highest_NQR_line_MHz": 30.6}, "I2": {"Vzz_1e21_V_per_m2": 43.7, "asymmetry": 0.22, "isotope": "127I", "quadrupole_coupling_size_MHz": 727, "highest_NQR_line_MHz": 216}, "I3": {"Vzz_1e21_V_per_m2": 41.5, "asymmetry": 0.2, "isotope": "127I", "quadrupole_coupling_size_MHz": 690, "highest_NQR_line_MHz": 205}}}, "structure": {"cell": {"a": 10.524, "b": 13.907, "c": 11.364, "beta": 112.77}, "sites": [["Cs", "4e", 0, 0.3622, 0.25], ["Sr", "4a", 0, 0, 0], ["Hg", "4e", 0, 0.6841, 0.25], ["I", "4e", 0, 0.0948, 0.25], ["I", "8f", 0.1277, 0.2148, 0.612], ["I", "8f", 0.1849, 0.4249, 0.9603]], "relaxed_in": "r²SCAN+rVV10", "starting_structure": "a calculated one from the Alexandria database"}, "ground_state": {"method": "r²SCAN+rVV10", "program": "dft", "energy_above_hull_meV_per_atom": 52, "magnetic_order": "none"}, "notes_on_the_results": {"notes": ["Where the asymmetry is near 1, Vzz's sign and axis say little."]}, "run_times": {"this_property": ["r²SCAN+rVV10 single point with electric field gradients (16 atoms, 63 k-points): 59 s on 4 vCPUs (Intel Xeon)."]}}